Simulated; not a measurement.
{"material": "amorphous Si₀.₈Zr₀.₂O₁.₄₅N₀.₃₆ on 4H-SiC", "family": "amorphous insulators on GaN and silicon carbide", "design": {"channel": "4H-SiC", "host": "Si", "guest": "Zr", "share": 0.2, "nitrogen": 0.2}, "what": "one cell of amorphous Si₀.₈Zr₀.₂O₁.₄₅N₀.₃₆", "formula": "Zr8N14O59Si32", "method": "Quenched from the melt with the learned potential PET-MAD, which also gave the vibrations, and relaxed with its cell in r²SCAN (our DFT code). The gap with vibrations is from one snapshot, so its difference from the gap at rest is noisy. A gap is at Γ. It passes over one filled level for every 20 anions, and up to as many empty ones that are spread over fewer than ten atoms. The optical permittivity is from r²SCAN in VASP.", "check_against_measurements": {"summary": "Barriers for holes were compared with 18 photoemission values from three groups, mostly of simple oxides on GaN. A change of insulator within one group's values was 0.63 eV off, against 1.03 eV for predicting no change, but among the metal oxides alone it was hardly better than predicting no change. Barriers for electrons failed the same check (1.6 eV off, no better than no change), and oxynitrides, the interface's own dipole and the other properties are unchecked.", "properties": {"barrier for holes": {"bar": "missed, with an error in a change of 0.63 eV, where 0.5 was allowed and predicting no change gives 1.03", "least_change_taken_as_resolved": "0.65 eV"}}, "failed": {"barrier for electrons": "an error in a change of 1.63 eV, against a bar of 0.50 and 1.60 for predicting no change"}}, "known_limit": "Against 12 measured cases on GaN and SiC, ten of this method's conduction edges were within about 0.8 eV, as often high as low. MgO's was about 3 eV too low, and that of an oxide of Al and Ti 1.5 eV too high. So a change in the barrier for electrons between insulators was no better than predicting none.", "caveats": ["By our own rule, a cell is partly crystallised if its cations' strongest Bragg peak is over half a perfect crystal's. Glassy ones have 0.15 to 0.4 of it, and some lie between.", "The hybrid's gaps of these glasses can miss those of real films by about 2 eV either way. Silica's is 9.9 eV against a measured 8.9 (Afanas'ev and Stesmans, 2000), and MgO's barriers on GaN are 2.3 eV for holes and 0.1 for electrons, against a measured 1.2 and 2.8 (Supardan and colleagues, 2019)."], "quench_ps": 13.8, "partly_crystallised": false, "density_g_cm3": 2.769, "optical_permittivity_zz": 2.757, "gap_ev": {"r2scan": 4.43, "hse06": 5.469, "dielectric_dependent_pbe0": 7.289, "dielectric_dependent_pbe0_with_vibrations": 7.352}, "cations": {"Si": {"anions_around": 3.969, "median_bond_angstrom": 1.632}, "Zr": {"anions_around": 5.125, "median_bond_angstrom": 2.035}}, "largest_force_left_ev_angstrom": 0.059, "structure_from_learned_potential": {"lattice_angstrom": [[11.835, 0.0, 0.0], [0.0, 11.835, 0.0], [0.0, 0.0, 11.835]], "sites_fractional": [["Zr", 0.8709, 0.5241, 0.3322], ["Si", 0.023, 0.1488, 0.2188], ["Si", 0.2141, 0.9575, 0.6256], ["Si", 0.4425, 0.1648, 0.283], ["Si", 0.2729, 0.833, 0.2548], ["O", 0.0028, 0.3647, 0.7262], ["O", 0.1282, 0.1162, 0.1367], ["N", 0.6976, 0.181, 0.7052], ["Si", 0.2594, 0.5069, 0.4753], ["O", 0.2035, 0.9362, 0.3144], ["O", 0.0842, 0.4639, 0.1052], ["O", 0.4649, 0.2636, 0.1936], ["Si", 0.2556, 0.2666, 0.9096], ["O", 0.5014, 0.6171, 0.3948], ["O", 0.359, 0.3542, 0.9318], ["O", 0.7042, 0.1036, 0.9182], ["O", 0.8617, 0.9094, 0.0387], ["O", 0.9882, 0.8591, 0.2137], ["O", 0.5645, 0.427, 0.2988], ["Si", 0.4197, 0.7138, 0.4442], ["O", 0.3681, 0.7909, 0.3427], ["Si", 0.0271, 0.8111, 0.711], ["Si", 0.3575, 0.1401, 0.7313], ["Si", 0.7932, 0.8089, 0.9751], ["O", 0.3408, 0.7892, 0.9182], ["O", 0.4931, 0.7953, 0.5291], ["Zr", 0.6412, 0.3454, 0.6815], ["N", 0.2605, 0.6543, 0.7434], ["O", 0.2824, 0.1723, 0.0053], ["Si", 0.4045, 0.444, 0.837], ["O", 0.6275, 0.3522, 0.0942], ["Si", 0.0414, 0.6115, 0.5385], ["Si", 0.9507, 0.3867, 0.12], ["O", 0.1783, 0.7343, 0.2379], ["O", 0.7269, 0.3297, 0.867], ["N", 0.9328, 0.3877, 0.9692], ["N", 0.8951, 0.7825, 0.6991], ["Zr", 0.1578, 0.5049, 0.7391], ["O", 0.242, 0.3058, 0.1779], ["Zr", 0.7364, 0.4379, 0.0106], ["O", 0.8652, 0.1657, 0.5611], ["Si", 0.3697, 0.6893, 0.827], ["O", 0.198, 0.0342, 0.5125], ["Si", 0.0652, 0.4566, 0.9666], ["Si", 0.4226, 0.2928, 0.5174], ["N", 0.0592, 0.1286, 0.3536], ["O", 0.7855, 0.9428, 0.2587], ["O", 0.6742, 0.7828, 0.6543], ["N", 0.4849, 0.7174, 0.0789], ["Si", 0.523, 0.3841, 0.1752], ["Si", 0.6044, 0.7413, 0.1595], ["O", 0.4612, 0.1303, 0.8183], ["O", 0.0693, 0.7904, 0.8427], ["O", 0.6341, 0.6188, 0.2137], ["O", 0.903, 0.1975, 0.84], ["O", 0.3028, 0.4323, 0.7446], ["Si", 0.5408, 0.8105, 0.6597], ["O", 0.786, 0.4025, 0.619], ["O", 0.4937, 0.933, 0.9886], ["O", 0.5494, 0.3343, 0.5423], ["O", 0.2781, 0.8413, 0.5926], ["O", 0.9782, 0.638, 0.2556], ["O", 0.9274, 0.6122, 0.477], ["N", 0.1317, 0.5007, 0.5513], ["O", 0.9219, 0.0746, 0.1671], ["O", 0.2528, 0.2061, 0.7893], ["O", 0.7306, 0.8556, 0.8597], ["O", 0.7046, 0.7704, 0.0709], ["Si", 0.019, 0.6992, 0.9301], ["Si", 0.2501, 0.1731, 0.1369], ["Si", 0.7578, 0.0886, 0.6066], ["N", 0.8393, 0.458, 0.1621], ["O", 0.4738, 0.725, 0.7437], ["N", 0.0722, 0.5699, 0.8868], ["O", 0.7201, 0.5494, 0.3988], ["O", 0.3036, 0.0186, 0.7047], ["O", 0.0917, 0.931, 0.6782], ["Si", 0.9855, 0.3062, 0.8519], ["Si", 0.4858, 0.5812, 0.026], ["Si", 0.8888, 0.9433, 0.1688], ["Zr", 0.5713, 0.0116, 0.8607], ["O", 0.3258, 0.8702, 0.1337], ["N", 0.4287, 0.4851, 0.1245], ["O", 0.0642, 0.7175, 0.0578], ["O", 0.3381, 0.4006, 0.5077], ["N", 0.3101, 0.6404, 0.508], ["N", 0.4045, 0.5724, 0.9055], ["O", 0.2433, 0.5001, 0.3372], ["O", 0.3879, 0.2085, 0.6186], ["O", 0.4104, 0.2177, 0.4038], ["O", 0.6916, 0.0365, 0.4964], ["Si", 0.6039, 0.5542, 0.3315], ["Si", 0.1519, 0.0364, 0.3867], ["Si", 0.2423, 0.7117, 0.6158], ["Zr", 0.6507, 0.9637, 0.347], ["N", 0.0948, 0.7138, 0.6162], ["O", 0.9258, 0.3868, 0.412], ["O", 0.544, 0.0759, 0.2922], ["O", 0.5882, 0.8294, 0.2621], ["N", 0.1268, 0.3383, 0.9055], ["O", 0.5338, 0.9344, 0.7159], ["Si", 0.4101, 0.832, 0.0297], ["Si", 0.046, 0.7356, 0.1925], ["O", 0.8796, 0.7055, 0.9433], ["O", 0.33, 0.1069, 0.2269], ["Si", 0.7778, 0.8473, 0.7203], ["Zr", 0.9163, 0.3242, 0.5641], ["Si", 0.7606, 0.1967, 0.8371], ["Zr", 0.2595, 0.4646, 0.1801], ["O", 0.989, 0.2787, 0.1891], ["O", 0.5222, 0.4158, 0.7789], ["O", 0.7852, 0.9818, 0.6879], ["O", 0.617, 0.5517, 0.9885]]}, "structure_after_r2scan": {"lattice_angstrom": [[12.285, 0.372, -0.142], [0.372, 12.137, -0.389], [-0.142, -0.389, 11.16]], "sites_fractional": [["Zr", 0.8435, 0.4932, 0.3833], ["Si", 0.0349, 0.1516, 0.2076], ["Si", 0.2037, 0.9647, 0.6428], ["Si", 0.4594, 0.1683, 0.2467], ["Si", 0.2973, 0.8666, 0.2558], ["O", 0.9438, 0.3146, 0.729], ["O", 0.1417, 0.1179, 0.125], ["N", 0.7058, 0.1906, 0.7098], ["Si", 0.2712, 0.5166, 0.4548], ["O", 0.235, 0.9744, 0.3256], ["O", 0.0851, 0.4533, 0.1036], ["O", 0.4885, 0.2603, 0.156], ["Si", 0.2296, 0.2719, 0.8934], ["O", 0.4901, 0.623, 0.3569], ["O", 0.2866, 0.3894, 0.946], ["O", 0.6845, 0.1115, 0.9308], ["O", 0.8711, 0.8874, 0.055], ["O", 0.0018, 0.8672, 0.2419], ["O", 0.5629, 0.4225, 0.3065], ["Si", 0.4218, 0.7177, 0.4337], ["O", 0.3846, 0.8162, 0.3487], ["Si", 0.0287, 0.8156, 0.705], ["Si", 0.3587, 0.1474, 0.7087], ["Si", 0.8031, 0.792, 0.9871], ["O", 0.3667, 0.8027, 0.9122], ["O", 0.5016, 0.7721, 0.5343], ["Zr", 0.6104, 0.3437, 0.7161], ["N", 0.2691, 0.6876, 0.7291], ["O", 0.2774, 0.1737, 0.9734], ["Si", 0.3593, 0.4541, 0.844], ["O", 0.6597, 0.3615, 0.1151], ["Si", 0.0585, 0.6348, 0.4678], ["Si", 0.9615, 0.3957, 0.133], ["O", 0.2061, 0.7805, 0.2186], ["O", 0.7158, 0.3302, 0.889], ["N", 0.9217, 0.3959, 0.9752], ["N", 0.8985, 0.8274, 0.6886], ["Zr", 0.1468, 0.5763, 0.7143], ["O", 0.2534, 0.2999, 0.1698], ["Zr", 0.7444, 0.4552, 0.0314], ["O", 0.8426, 0.1122, 0.5575], ["Si", 0.3801, 0.6936, 0.8199], ["O", 0.1494, 0.0376, 0.538], ["Si", 0.0553, 0.4391, 0.9561], ["Si", 0.4155, 0.2903, 0.5032], ["N", 0.0654, 0.1471, 0.3522], ["O", 0.8017, 0.962, 0.2715], ["O", 0.6838, 0.7665, 0.6613], ["N", 0.5041, 0.7154, 0.0779], ["Si", 0.5382, 0.3801, 0.1672], ["Si", 0.6218, 0.724, 0.1631], ["O", 0.4699, 0.1274, 0.7866], ["O", 0.0637, 0.7463, 0.8295], ["O", 0.6484, 0.598, 0.2096], ["O", 0.8828, 0.1821, 0.8868], ["O", 0.265, 0.4672, 0.7419], ["Si", 0.5517, 0.7823, 0.6692], ["O", 0.7321, 0.4031, 0.6403], ["O", 0.5192, 0.9316, 0.9975], ["O", 0.5325, 0.3144, 0.5622], ["O", 0.2711, 0.8599, 0.5763], ["O", 0.0685, 0.6767, 0.3297], ["O", 0.9346, 0.6007, 0.4723], ["N", 0.1452, 0.5286, 0.5156], ["O", 0.945, 0.066, 0.1589], ["O", 0.2753, 0.2457, 0.7631], ["O", 0.738, 0.8425, 0.8735], ["O", 0.7247, 0.7422, 0.0799], ["Si", 0.0199, 0.6774, 0.939], ["Si", 0.2564, 0.1714, 0.1158], ["Si", 0.7341, 0.072, 0.6168], ["N", 0.8612, 0.4742, 0.196], ["O", 0.4944, 0.6926, 0.7464], ["N", 0.0715, 0.5508, 0.8847], ["O", 0.6953, 0.5501, 0.4286], ["O", 0.2906, 0.0373, 0.7144], ["O", 0.1065, 0.9226, 0.7193], ["Si", 0.9573, 0.2849, 0.8667], ["Si", 0.4918, 0.5781, 0.0181], ["Si", 0.9045, 0.9469, 0.1835], ["Zr", 0.5707, 0.01, 0.8589], ["O", 0.3576, 0.8911, 0.1357], ["N", 0.4486, 0.477, 0.1073], ["O", 0.0578, 0.703, 0.08], ["O", 0.3435, 0.4081, 0.499], ["N", 0.3149, 0.6527, 0.4862], ["N", 0.3896, 0.5814, 0.9082], ["O", 0.2689, 0.5041, 0.3073], ["O", 0.3699, 0.1889, 0.5747], ["O", 0.4225, 0.2344, 0.3687], ["O", 0.6562, 0.0254, 0.5065], ["Si", 0.5985, 0.5484, 0.3316], ["Si", 0.1487, 0.0542, 0.399], ["Si", 0.2427, 0.7338, 0.5922], ["Zr", 0.6562, 0.9676, 0.3365], ["N", 0.097, 0.7283, 0.5891], ["O", 0.8776, 0.3503, 0.4451], ["O", 0.558, 0.0772, 0.2641], ["O", 0.6157, 0.8177, 0.2725], ["N", 0.0947, 0.3059, 0.9012], ["O", 0.5222, 0.9021, 0.7331], ["Si", 0.4384, 0.8373, 0.0312], ["Si", 0.0792, 0.7549, 0.2178], ["O", 0.8869, 0.6894, 0.9404], ["O", 0.3558, 0.1089, 0.1844], ["Si", 0.7733, 0.8462, 0.7285], ["Zr", 0.8423, 0.2811, 0.5927], ["Si", 0.7487, 0.1971, 0.8609], ["Zr", 0.281, 0.449, 0.1435], ["O", 0.9896, 0.2748, 0.1748], ["O", 0.4682, 0.3851, 0.8061], ["O", 0.7278, 0.9779, 0.7163], ["O", 0.6149, 0.5409, 0.9687]]}, "run_times": ["r²SCAN and HSE06 on the channel's crystal in our DFT code (8 atoms): 8 s on 16 vCPUs (Intel Xeon).", "melt, quench and vibrations of the glass with PET-MAD, 6 runs (113 atoms): 1,919 to 2,531 s each on 4 vCPUs (AMD EPYC).", "r²SCAN relaxation of the glass in our DFT code, 6 runs (113 atoms): 293 to 877 s each on 16 vCPUs (Intel Xeon).", "levels of the glass in our DFT code, once with HSE06 and twice with dielectric-dependent PBE0, 6 runs (113 atoms): 265 to 465 s each on 16 vCPUs (Intel Xeon).", "melt and quench of the insulator on the channel with PET-MAD, 10 runs (289 atoms): 827 to 1,871 s each on 16 vCPUs (AMD EPYC, Intel Xeon).", "r²SCAN relaxation of the stack in our DFT code, 10 runs (385 atoms): 157 to 227 s each on 16 vCPUs (AMD EPYC, Intel Xeon)."]}